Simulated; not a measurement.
{"formula": "YPtAl2", "space_group": "Pnma", "property": "relaxed structure and formation energy", "method": {"name": "r²SCAN", "program": "dft", "known_error": "On alloys and other crystals with few anions or none in our tests, it missed measured formation enthalpies by 0.05 eV per atom and volumes by 1.5% on average. Its competing phases and elements may have used any of our builds. Put on one zero, their energies agreed within 0.13 meV per atom in nine of ten, but about one magnetic run in fifty ended in another state."}, "notes": ["A learned potential took the relaxation's first steps, and DFT finished it. No distortion of lower symmetry was looked for, except any that an order of spins or orbitals brings, so the crystal may be unstable against one.", "The values with spin–orbit coupling rest on a further run, with no atom moved. All the others leave it out.", "The hull is built from a list of measured and predicted phases of these elements, in the same method. Most of those were relaxed by a learned potential and then loosely by DFT, which in a few left the potential's cell as it was.", "In our tests the cohesive energies of 22 transition metals missed by 0.4 eV per atom on average, and a compound carries its elements' errors in proportion.", "The states at the Fermi level are averaged over about 0.1 eV.", "A label such as Y1 counts that element's sites, in the structure's order.", "The formation energy is relative to hcp Y (ferromagnetic in r²SCAN, unlike the real metal; the moments lower that metal by about 40 meV per Y atom), fcc Pt and fcc Al."], "structure": {"cell": {"a": 15.726, "b": 6.915, "c": 5.586}, "sites": [["Y", "4c", 0.1056, 0.25, 0.246], ["Y", "4c", 0.3572, 0.25, 0.9762], ["Pt", "4c", 0.1784, 0.25, 0.7257], ["Pt", "4c", 0.4284, 0.25, 0.4932], ["Al", "8d", 0.0373, 0.055, 0.7578], ["Al", "8d", 0.2118, 0.5561, 0.9651]], "relaxed_in": "r²SCAN", "before_relaxation": {"source": "a calculated one from the Alexandria database", "space_group": "Pnma", "cell": {"a": 15.813, "b": 6.938, "c": 5.591}, "sites": [["Y", "4c", 0.1061, 0.25, 0.2407], ["Y", "4c", 0.3566, 0.25, 0.9756], ["Pt", "4c", 0.1774, 0.25, 0.7231], ["Pt", "4c", 0.4283, 0.25, 0.4925], ["Al", "8d", 0.0359, 0.054, 0.7506], ["Al", "8d", 0.2124, 0.5557, 0.9638]]}}, "values": {"formation_energy_eV_per_atom": -1.046, "energy_above_hull_meV_per_atom": 34, "cohesive_energy_eV_per_atom": 5.29, "band_gap_eV": 0.0, "states_at_fermi_level_per_eV_per_atom": 0.26, "unenhanced_sommerfeld_coefficient_mJ_per_K2_per_mol_of_atoms": 0.62, "density_g_per_cm3": 7.39, "volume_Å3_per_atom": 18.98, "magnetic_order": "none", "formation_energy_with_spin_orbit_eV_per_atom": -1.042, "band_gap_with_spin_orbit_eV": 0.0, "states_at_fermi_level_with_spin_orbit_per_eV_per_atom": 0.27, "dimensions_of_bonding": 3, "is_polar": false, "nearest_neighbours_Å": {"Pt–Al": 2.54, "Y–Pt": 2.91}, "neighbours": {"Y1": "3 Pt (1 at 2.91, 1 at 3.09 and 1 at 3.12 Å), 10 Al at 3.08 to 3.40 Å and 2 Y at 3.74 Å", "Y2": "3 Pt (1 at 2.92, 1 at 3.10 and 1 at 3.14 Å), 10 Al at 3.11 to 3.40 Å and 2 Y at 3.74 Å", "Pt1": "6 Al (2 at 2.56, 2 at 2.60 and 2 at 2.63 Å) and 3 Y (1 at 2.91, 1 at 3.12 and 1 at 3.14 Å)", "Pt2": "6 Al (2 at 2.54, 2 at 2.58 and 2 at 2.59 Å) and 3 Y (1 at 2.92, 1 at 3.09 and 1 at 3.10 Å)", "Al1": "3 Pt (1 at 2.54, 1 at 2.59 and 1 at 2.60 Å), 4 Al (1 at 2.70 and 3 at 3.05 to 3.20 Å) and 5 Y at 3.08 to 3.40 Å", "Al2": "3 Pt (1 at 2.56, 1 at 2.58 and 1 at 2.63 Å), 4 Al (1 at 2.68, 1 at 3.08 and 2 at 3.14 Å) and 5 Y at 3.12 to 3.40 Å"}, "lowest_mixture_of_other_formulas": [{"formula": "YPtAl", "space_group": "Pnma", "share_of_atoms": 0.405, "formation_energy_eV_per_atom": -1.241, "structure_is_from": "the Materials Project"}, {"formula": "Y4Pt9Al24", "space_group": "P-1", "share_of_atoms": 0.37, "formation_energy_eV_per_atom": -0.993, "structure_is_by_analogy": true}, {"formula": "Y3PtAl5", "space_group": "P-62m", "share_of_atoms": 0.225, "formation_energy_eV_per_atom": -0.804, "structure_is_by_analogy": true}], "energy_above_that_mixture_meV_per_atom": 5}, "notes_on_the_results": {"notes": ["The crystal lies 34 meV per atom above another structure of this formula, one built by analogy in space group Cmcm. That structure has a formation energy of −1.080 eV per atom and 19.0 Å³ per atom, and is listed with 8 atoms in its primitive cell. On its own mesh of k-points, that structure's gap is zero in r²SCAN.", "No lower state came from starting with parallel spins."]}, "run_times": {"relaxation_and_ground_state": ["The learned potential PET-MAD, first guess at the structure, which DFT may not use (32 atoms): 14 s on 4 vCPUs (AMD EPYC).", "r²SCAN single point (32 atoms, 18 k-points, spin-polarised): 2.2 min on 4 vCPUs (Intel Xeon).", "r²SCAN single point, 4 runs (32 atoms): from 12 s (60 k-points, light settings) to 42 s (60 k-points, spin-polarised, light settings) on 16 vCPUs, summing to 1.8 min.", "r²SCAN relaxation (32 atoms, 72 k-points, 6 steps): 48 s on 16 vCPUs (Intel Xeon).", "r²SCAN single point with band energies (32 atoms, 80 k-points, bands at 102 k-points): 17 s on 16 vCPUs (AMD EPYC).", "r²SCAN single point with density of states (32 atoms, 36 k-points, 288-point k-mesh for the density of states): 52 s on 16 vCPUs (Intel Xeon).", "r²SCAN+SOC single point with density of states (32 atoms, 36 k-points, 288-point k-mesh for the density of states): 2.4 min on 16 vCPUs (Intel Xeon).", "Together these used 1.8 vCPU-hours."]}}